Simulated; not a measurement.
{"formula": "AgScZrSe4", "space_group": "Imma", "property": "infrared spectrum", "method": {"name": "r²SCAN+rVV10, from the harmonic vibrations at Γ and the Born charges, with the response to a field in r²SCAN", "program": "dft", "known_error": "In our tests of r²SCAN on 200 measured infrared and Raman lines of 41 crystals, half of the frequencies were within 1.6% and nine in ten within 7%, soft ones worst, but no intensity was compared with a measurement."}, "notes": ["By symmetry, the optical modes are 5Ag + 2B1g + 4B2g + 4B3g, seen in Raman spectra alone; 8B1u + 6B2u + 6B3u, seen in infrared spectra alone; and 4Au, seen in neither.", "Only a few kinds of bond are examined in naming a mode's motion, so it may also stretch others.", "The lines are at their harmonic, transverse frequencies. Stability away from Γ wasn't calculated. Intensities are areas, averaged over directions and for a mole of the formula as it's written. A relative one has the largest as 100, and is null where symmetry forbids the line. Brackets give the direction of the field that is absorbed. Only the main shares of the kinetic energy are given.", "The remaining notes are on the crystal's structure and ground state.", "r²SCAN+rVV10 puts Cu's and Ag's filled d levels too high, so such a compound's gap is typically 0.6 to 1.1 eV too narrow, and can close."], "values": {"infrared_active_lines": 20, "strongest_line_cm-1": 116, "its_intensity_km_per_mol": 978, "total_intensity_km_per_mol": 3461, "highest_polar_longitudinal_frequency_cm-1": 288, "lines": [{"frequency_cm-1": 52, "symmetry": "Au", "relative_intensity": null, "raman_active": false, "kinetic_energy": "Zr 51%, Se 44%"}, {"frequency_cm-1": 52, "symmetry": "B3u (∥ a)", "relative_intensity": 2, "raman_active": false, "kinetic_energy": "Se 47%, Zr 43%"}, {"frequency_cm-1": 59, "symmetry": "B2u (∥ b)", "relative_intensity": 0, "raman_active": false, "kinetic_energy": "Se 65%, Sc 21%"}, {"frequency_cm-1": 61, "symmetry": "B2u (∥ b)", "relative_intensity": 1, "raman_active": false, "kinetic_energy": "Ag 48%, Se 43%"}, {"frequency_cm-1": 63, "symmetry": "B3u (∥ a)", "relative_intensity": 2, "raman_active": false, "kinetic_energy": "Ag 42%, Zr 31%, Se 27%"}, {"frequency_cm-1": 65, "symmetry": "B1u (∥ c)", "relative_intensity": 0, "raman_active": false, "kinetic_energy": "Ag 49%, Se 35%"}, {"frequency_cm-1": 75, "symmetry": "B3g", "relative_intensity": null, "raman_active": true, "kinetic_energy": "Ag 88%"}, {"frequency_cm-1": 77, "symmetry": "Ag", "relative_intensity": null, "raman_active": true, "kinetic_energy": "Ag 86%"}, {"frequency_cm-1": 79, "symmetry": "B2g", "relative_intensity": null, "raman_active": true, "kinetic_energy": "Ag 83%, Se 17%"}, {"frequency_cm-1": 82, "symmetry": "Au", "relative_intensity": null, "raman_active": false, "kinetic_energy": "Se 55%, Zr 25%, Sc 20%"}, {"frequency_cm-1": 91, "symmetry": "B1u (∥ c)", "relative_intensity": 5, "raman_active": false, "kinetic_energy": "Se 43%, Zr 36%, Sc 20%"}, {"frequency_cm-1": 116, "symmetry": "B3u (∥ a)", "relative_intensity": 100, "raman_active": false, "kinetic_energy": "Zr 50%, Se 45%", "motion": "stretches Zr–Se"}, {"frequency_cm-1": 122, "symmetry": "B3g", "relative_intensity": null, "raman_active": true, "kinetic_energy": "Se 98%"}, {"frequency_cm-1": 125, "symmetry": "B1g", "relative_intensity": null, "raman_active": true, "kinetic_energy": "Se 100%"}, {"frequency_cm-1": 134, "symmetry": "B2g", "relative_intensity": null, "raman_active": true, "kinetic_energy": "Se 98%"}, {"frequency_cm-1": 136, "symmetry": "Ag", "relative_intensity": null, "raman_active": true, "kinetic_energy": "Se 97%"}, {"frequency_cm-1": 142, "symmetry": "B1g", "relative_intensity": null, "raman_active": true, "kinetic_energy": "Se 100%", "motion": "stretches Zr–Se"}, {"frequency_cm-1": 149, "symmetry": "B1u (∥ c)", "relative_intensity": 78, "raman_active": false, "kinetic_energy": "Zr 52%, Se 31%", "motion": "stretches Zr–Se"}, {"frequency_cm-1": 150, "symmetry": "B2u (∥ b)", "relative_intensity": 4, "raman_active": false, "kinetic_energy": "Se 48%, Zr 26%, Ag 26%", "motion": "stretches Ag–Se"}, {"frequency_cm-1": 151, "symmetry": "B3u (∥ a)", "relative_intensity": 6, "raman_active": false, "kinetic_energy": "Zr 44%, Se 43%", "motion": "stretches Zr–Se"}, {"frequency_cm-1": 156, "symmetry": "Au", "relative_intensity": null, "raman_active": false, "kinetic_energy": "Se 71%, Zr 23%", "motion": "stretches Zr–Se"}, {"frequency_cm-1": 160, "symmetry": "B3g", "relative_intensity": null, "raman_active": true, "kinetic_energy": "Se 100%"}, {"frequency_cm-1": 162, "symmetry": "B1u (∥ c)", "relative_intensity": 3, "raman_active": false, "kinetic_energy": "Se 55%, Ag 27%", "motion": "stretches Ag–Se"}, {"frequency_cm-1": 168, "symmetry": "Ag", "relative_intensity": null, "raman_active": true, "kinetic_energy": "Se 99%"}, {"frequency_cm-1": 170, "symmetry": "B2u (∥ b)", "relative_intensity": 38, "raman_active": false, "kinetic_energy": "Sc 44%, Se 40%", "motion": "stretches Zr–Se"}, {"frequency_cm-1": 172, "symmetry": "B2g", "relative_intensity": null, "raman_active": true, "kinetic_energy": "Se 95%"}, {"frequency_cm-1": 172, "symmetry": "B3u (∥ a)", "relative_intensity": 3, "raman_active": false, "kinetic_energy": "Se 58%, Ag 23%, Sc 19%", "motion": "stretches Ag–Se"}, {"frequency_cm-1": 177, "symmetry": "B1u (∥ c)", "relative_intensity": 2, "raman_active": false, "kinetic_energy": "Se 60%, Zr 21%, Sc 19%", "motion": "stretches Zr–Se"}, {"frequency_cm-1": 190, "symmetry": "B1u (∥ c)", "relative_intensity": 17, "raman_active": false, "kinetic_energy": "Se 73%, Sc 27%"}, {"frequency_cm-1": 193, "symmetry": "B2u (∥ b)", "relative_intensity": 56, "raman_active": false, "kinetic_energy": "Sc 78%, Se 22%"}, {"frequency_cm-1": 195, "symmetry": "B3g", "relative_intensity": null, "raman_active": true, "kinetic_energy": "Se 90%", "motion": "stretches Ag–Se"}, {"frequency_cm-1": 196, "symmetry": "Au", "relative_intensity": null, "raman_active": false, "kinetic_energy": "Sc 69%, Se 31%"}, {"frequency_cm-1": 200, "symmetry": "Ag", "relative_intensity": null, "raman_active": true, "kinetic_energy": "Se 90%", "motion": "stretches Ag–Se"}, {"frequency_cm-1": 207, "symmetry": "B2g", "relative_intensity": null, "raman_active": true, "kinetic_energy": "Se 90%", "motion": "stretches Ag–Se"}, {"frequency_cm-1": 221, "symmetry": "Ag", "relative_intensity": null, "raman_active": true, "kinetic_energy": "Se 100%", "motion": "stretches Ag–Se"}, {"frequency_cm-1": 252, "symmetry": "B2u (∥ b)", "relative_intensity": 5, "raman_active": false, "kinetic_energy": "Sc 41%, Zr 32%, Se 27%", "motion": "stretches Zr–Se"}, {"frequency_cm-1": 259, "symmetry": "B1u (∥ c)", "relative_intensity": 14, "raman_active": false, "kinetic_energy": "Sc 41%, Zr 31%, Se 27%", "motion": "stretches Zr–Se"}, {"frequency_cm-1": 272, "symmetry": "B3u (∥ a)", "relative_intensity": 18, "raman_active": false, "kinetic_energy": "Sc 61%, Se 24%, Zr 16%"}, {"frequency_cm-1": 286, "symmetry": "B1u (∥ c)", "relative_intensity": 0, "raman_active": false, "kinetic_energy": "Sc 59%, Zr 22%, Se 19%"}]}, "structure": {"cell": {"a": 7.889, "b": 7.914, "c": 11.181}, "sites": [["Ag", "4e", 0, 0.25, 0.6204], ["Sc", "4a", 0, 0, 0], ["Zr", "4c", 0.25, 0.25, 0.25], ["Se", "8h", 0, 0.0162, 0.2434], ["Se", "8i", 0.2318, 0.25, 0.0106]], "relaxed_in": "r²SCAN+rVV10", "starting_structure": "a calculated one from the Alexandria database"}, "ground_state": {"method": "r²SCAN+rVV10", "program": "dft", "energy_above_hull_meV_per_atom": 6, "magnetic_order": "none"}, "notes_on_the_results": {"notes": ["The Born charges, as means over directions and each element's atoms, are 1.23 for Ag, 3.73 for Sc, 5.85 for Zr and −2.70 for Se. A line's dipole needn't follow from the mean Born charges, since their principal values run from 2.16 to 6.06 for Sc, from 4.11 to 8.27 for Zr and from −3.61 to −2.03 for Se."]}, "run_times": {"this_property": ["r²SCAN+rVV10 finite-difference Γ-point phonons with their ground state (14 atoms, 5×5×5 k-mesh): 3.1 min on 16 vCPUs (AMD EPYC).", "r²SCAN DFPT permittivity and Born charges with their ground state (14 atoms, 5×5×5 k-mesh, further k-points of its own for the field's response): 2.1 min on 16 vCPUs (Intel Xeon).", "Together these used 83 vCPU-minutes."]}}